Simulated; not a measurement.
{"formula": "CsIO3", "space_group": "R3m", "property": "an insulator's optical gap, which is its quasiparticle gap less the exciton's binding", "method": {"name": "G₀W₀ with the Bethe–Salpeter equation, starting from the crystal as relaxed in r²SCAN", "program": "dft", "as_run": ["Optical gap by G₀W₀ and the Bethe–Salpeter equation, in the DFT code, from r²SCAN's states on its structure from r²SCAN. Spin–orbit coupling, phonons and the ions' screening are left out."], "by_quantity": ["optical gap: G₀W₀ and the Bethe–Salpeter equation, for the lowest exciton, which may be dark or indirect"], "in_general": "The lowest singlet exciton's binding energy is taken off G₀W₀'s gap from r²SCAN, which copper can make 1 eV too low. Spin–orbit coupling, phonons and the ions' screening are left out. The result missed 45 measured optical gaps above 3 eV by 0.4 eV on average, against HSE06's 0.8. It was 0.3 eV too high in d⁰ and f⁰ oxides under 5 eV, probably partly because our basis is incomplete, and averaged 0.3 too low above 5 eV. The DFT code calculates the quasiparticle levels and solves the equation. Our own scripts extrapolate both in k-points and basis, subtract the binding from the gap, and use the Wannier–Mott formula for an exciton that is too wide.", "caveats": ["No parameter was fitted to measurement, but r²SCAN is G₀W₀'s usual start here because it came nearest to measured gaps in tests, which may have included this crystal."]}, "notes": ["Optical gap by G₀W₀ and the Bethe–Salpeter equation, in the DFT code, from r²SCAN's states on its structure from r²SCAN. Spin–orbit coupling, phonons and the ions' screening are left out."], "structure": {"cell": {"a": 6.632, "c": 8.122}, "sites": [["Cs", "3a", 0, 0, 0], ["I", "3a", 0, 0, 0.4823], ["O", "9b", 0.1399, 0.8601, 0.3787]], "relaxed_in": "r²SCAN", "starting_structure": "a calculated one from the Open Quantum Materials Database"}, "values": {"optical_gap_by_G₀W₀_and_the_Bethe–Salpeter_equation_in_eV": 4.8, "energy_of_the_lowest_direct_exciton_by_G₀W₀_and_the_Bethe–Salpeter_equation_in_eV": 4.8, "excess_of_the_least_direct_gap_over_the_band_gap_by_G₀W₀_before_the_exciton_in_eV": 0, "binding_energy_of_the_exciton_that_the_optical_gap_counts_in_eV": 0.7, "band_gap_by_G₀W₀_before_the_exciton_in_eV": 5.5, "is_found_to_have_a_dark_or_weak_lowest_exciton_with_no_bright_line_within_0.4_eV_(counted_as_no_if_its_brightness_isn't_calculated)": false}, "notes_on_the_results": {"notes": ["Band gap by G₀W₀: 5.50 eV, direct, at the zone-boundary point k = (0, 1, 0.5). Here k is in the reciprocal axes of the conventional cell.", "On r²SCAN's bands, all moved by one shift, the equation binds the lowest singlet exciton by 0.76 eV below the least direct gap, with an electronic permittivity of 2.94 in the random-phase approximation, after numerical corrections to the 0.76 and 0.74 eV that meshes of 128 and 512 k-points give. On G₀W₀'s own levels, by a run on a coarse mesh, that becomes 0.70 eV.", "The lowest singlet (2 states alike) is bright.", "Optical gap: 4.80 eV, with a numerical error of about 0.08 eV.", "Spin–orbit coupling narrows r²SCAN's gap by 0.20 eV, which isn't included."], "on_the_method": {"uncertainty_of_the_calculation": {"optical gap": "0.08 eV"}}}, "run_times": {"this_calculation": ["G₀W₀@r²SCAN quasiparticle energies with their ground state, 6 runs (5 atoms): from 4 s (4 k-points, 256 bands, 100 eV screening cutoff) to 39 s (4 k-points, 1,895 bands, 400 eV screening cutoff) on 4 vCPUs, summing to 1.9 min.", "r²SCAN single point with band energies, 5 runs (5 atoms): from 6 s (108 k-points, bands at 1 k-point) to 22 s (500 k-points, bands at 53 k-points) on 4 vCPUs, summing to 65 s.", "r²SCAN DFPT permittivity and Born charges with their ground state (5 atoms, 108 k-points, 144-point k-mesh for the field's response in a reduced basis, 600-point k-mesh for the sum of the electric susceptibility): 1.9 min on 4 vCPUs (AMD EPYC).", "BSE@r²SCAN singlet and triplet excitons with their ground state and RPA screening, 5 runs (5 atoms): from 8 s (4×4×4 k-mesh, 6 valence and 3 conduction bands, 83 empty bands in the screening, 50 eV screening cutoff) to 2.7 min (8×8×8 k-mesh, 6 valence and 3 conduction bands, 83 empty bands in the screening, 50 eV screening cutoff) on 16 vCPUs (AMD EPYC), summing to 5.0 min.", "BSE@G₀W₀@r²SCAN singlet exciton with its quasiparticle energies and ground state (5 atoms, 128 k-points, 6 valence and 3 conduction bands, 234 empty bands in the screening, 100 eV screening cutoff): 5.5 min on 16 vCPUs (Intel Xeon).", "r²SCAN+SOC single point with band energies (5 atoms, 108 k-points, with a search for the band edges over many further k-points): 6 s on 16 vCPUs (AMD EPYC).", "Together these used 3.1 vCPU-hours."]}}